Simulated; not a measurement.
{"formula": "Ag2CrO4", "space_group": "Pnma", "property": "relaxed structure and ground state", "method": {"name": "PBE+D3", "program": "dft", "in_general": "The crystal is relaxed with density functional theory in a plane-wave PAW code, using PBE+D3, with spin. That is PBE, a GGA functional, with the D3(BJ) correction for dispersion forces. DFT starts from a learned potential's guess (PET-MAD or PET-OMat) where that lies near the starting structure, and from the starting structure too where the guess goes far. A few collinear magnetic orders are tried wherever a moment survives, and the relaxation keeps the starting symmetry unless such an order lowers it. All this is at 0 K, for perfectly ordered crystals, without zero-point energy, spin–orbit coupling or a Hubbard U."}, "caution": "Some of these results are doubtful; see the notes after them.", "values": {"volume_Å3_per_atom": 13.83, "density_g_per_cm3": 5.69, "formation_energy_eV_per_atom": -1.075, "band_gap_eV": 1.27, "least_direct_gap_eV": 1.34, "magnetic_order": "none"}, "structure": {"cell": {"a": 10.044, "b": 6.926, "c": 5.566}, "sites": [["Ag", "4a", 0, 0, 0], ["Ag", "4c", 0.1387, 0.25, 0.5095], ["Cr", "4c", 0.3178, 0.25, 0.0282], ["O", "4c", 0.1526, 0.25, 0.0861], ["O", "4c", 0.3491, 0.25, 0.7358], ["O", "8d", 0.1144, 0.5544, 0.653]], "relaxed_in": "PBE+D3", "starting_structure": "a measured one from the Crystallography Open Database", "before_relaxation": {"space_group": "Pnma", "cell": {"a": 10.063, "b": 7.029, "c": 5.54}, "sites": [["Ag", "4a", 0, 0, 0], ["Ag", "4c", 0.134, 0.25, 0.4967], ["Cr", "4c", 0.3161, 0.25, 0.0161], ["O", "4c", 0.1506, 0.25, 0.0677], ["O", "4c", 0.3502, 0.25, 0.7211], ["O", "8d", 0.1155, 0.5647, 0.6417]]}}, "measured": ["Measured at an unlisted temperature: a = 10.063 Å, b = 7.029 Å and c = 5.540 Å (Hackert and Jacobson, Journal of Solid State Chemistry, 1971; COD 1509782). The relaxed volume is 1.2% smaller. In the measured cell, the relaxed fractional coordinates put every atom within 0.11 Å of its measured place."], "notes_on_the_results": {"notes": ["Relaxed Ag₂CrO₄: space group Pnma, 28 atoms in the primitive cell, 13.83 Å³ per atom, 5.69 g/cm³", "Neighbours: Ag1 has 6 O (2 at 2.28, 2 at 2.36 and 2 at 2.65 Å) [AgO₆ octahedron, uneven bonds]. Ag2 has 4 O (2 at 2.27, 1 at 2.36 and 1 at 2.46 Å) [AgO₄, with angles of 85, 111, 117 and 137°]. Cr has 4 O (1 at 1.66, 2 at 1.67 and 1 at 1.69 Å) [CrO₄ tetrahedron]. O1 has 1 Cr at 1.69 Å and 3 Ag at 2.36 Å. O2 has 1 Cr at 1.66 Å and 3 Ag (1 at 2.46 and 2 at 2.65 Å). O3 has 1 Cr at 1.67 Å and 2 Ag at 2.27 and 2.28 Å. The shortest Ag–Cr distance is 3.23 Å and Ag–Ag 3.46 Å.", "DFT ends in this structure both from the starting structure and from a learned potential's guess.", "Formation energy: −1.075 eV per atom, from fcc Ag (space group Fm-3m), antiferromagnetic bcc Cr (space group Im-3m) and O₂ molecules.", "D3's coefficients for Cr aren't steady in this crystal. As its lengths go from 85% to 102%, their change moves D3's energy by 51 meV per atom, by the program s-dftd3. In our tests of HSE06+D3, crystals in which it moved by over 8 meV per atom typically came out 2% larger in volume than in r²SCAN+rVV10, and others 3% smaller. So this cell and its energy may be false.", "Magnetism: no moments. No lower state came from starting with parallel or opposed spins.", "Band gap (PBE+D3): 1.27 eV, indirect, from Γ to a point near k = (0, 0, 0.37). The least direct gap is 1.34 eV, at a point near k = (0, 0, 0.3). Here k is in the reciprocal axes of the conventional cell."], "on_the_method": {"caveats": ["D3's coefficients for Cr aren't steady in this crystal. As its lengths go from 85% to 102%, their change moves D3's energy by 51 meV per atom, by the program s-dftd3. In our tests of HSE06+D3, crystals in which it moved by over 8 meV per atom typically came out 2% larger in volume than in r²SCAN+rVV10, and others 3% smaller. So this cell and its energy may be false.", "D3's coefficients change steeply with this crystal's size, which may have given it a false cell, energy, modulus or magnetic order."]}}, "run_times": {"this_calculation": ["The learned potential PET-OMat, first guess at the structure, which DFT may not use (28 atoms): 11 s on 4 vCPUs (AMD EPYC).", "PBE+D3 single point, 5 runs (28 atoms): from 7 s (18 k-points, light settings) to 29 s (24 k-points, spin-polarised) on 4 vCPUs, summing to 1.7 min.", "PBE+D3 relaxation, 2 runs (28 atoms): 14 s (18 k-points, 5 steps) and 23 s (24 k-points, 7 steps) on 4 vCPUs (AMD EPYC).", "PBE+D3 single point with band energies (28 atoms, 24 k-points, bands at 53 k-points): 7 s on 16 vCPUs (AMD EPYC).", "PBE+D3 single point with band energies (28 atoms, 24 k-points, bands at 31 k-points): 40 s on 4 vCPUs (Intel Xeon).", "s-dftd3, D3 dispersion energies at several volumes (28 atoms): 1 s on 4 vCPUs (Intel Xeon).", "Together these used 15 vCPU-minutes."]}}